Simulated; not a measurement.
{"formula": "SrCaZnSbAs", "space_group": "Cmc2_1", "property": "refractive index and optical absorption", "method": {"name": "r²SCAN+rVV10 by independent particles, moved to HSE06's gap, without excitons, local fields, phonons or spin–orbit coupling", "program": "dft", "known_error": "In our tests on 54 crystals with direct gaps over 1.2 eV, it missed the refractive index measured below the gap by 3% on average, while Abbe numbers were about a quarter too high, and absorption near the edge was often only half the measured."}, "notes": ["If p, d or f levels of Sb form a band edge, spin–orbit coupling mixes them, which can brighten a weak or forbidden transition, though not one that parity forbids, and can shrink the spread between polarisations.", "The remaining notes are on the crystal's structure and ground state.", "Without spin–orbit coupling, a narrow gap in r²SCAN+rVV10 of a compound of Sb, Te, Hg or Tl can be too wide as well as too narrow.", "With spin–orbit coupling a gap in r²SCAN+rVV10 is usually too narrow, so it needn't be nearer the real one than the gap without."], "caution": "Some of these results are doubtful; see the notes after them.", "structure": {"cell": {"a": 4.376, "b": 16.015, "c": 7.867}, "sites": [["Sr", "4a", 0, 0.0389, 0], ["Ca", "4a", 0, 0.2174, 0.3626], ["Zn", "4a", 0, 0.4057, 0.1552], ["Sb", "4a", 0, 0.4266, 0.7979], ["As", "4a", 0, 0.1714, 0.7247]], "relaxed_in": "r²SCAN+rVV10", "starting_structure": "a calculated one from the Open Quantum Materials Database"}, "values": {"refractive_index_at_long_wavelengths": 3.23, "electronic_permittivity": 10.4, "refractive_index_at_589_nm": 3.78, "refractive_index_at_589_nm_by_polarisation": {"along a": 3.75, "along b": 3.76, "along c": 3.84}, "birefringence_at_long_wavelengths": 0.121, "birefringence_at_589_nm": 0.093, "abbe_number": null, "onset_of_direct_absorption_at_1_per_μm_eV": 1.06, "onset_above_band_gap_eV": 0.13, "onset_of_direct_absorption_at_10_per_μm_eV": 2.1, "direct_absorption_at_589_nm_per_μm": 10, "efficiency_of_an_ideal_solar_cell_0.5_μm_thick_by_direct_absorption_percent": 26.8}, "ground_state": {"method": "r²SCAN+rVV10", "program": "dft", "energy_above_hull_meV_per_atom": 73, "magnetic_order": "none"}, "notes_on_the_results": {"notes": ["Every transition is moved up by 0.27 eV, which makes the least direct gap 0.94 eV, as in HSE06. That is also its band gap.", "The transition across r²SCAN+rVV10's least direct gap, at Γ, is weak: its Kane energy 2|p|²/m is 0.33 eV, as a mean over polarisations (0.99 along a, 0.00 along b and 0.00 along c). The first transition at that point whose mean Kane energy is 1 eV or more lies 0.04 eV higher.", "Some polarisation reaches 1 per μm at 0.99 eV, and at 1.29 eV all of them do, a spread of 0.29 eV. By axis, it is first reached at 1.25 eV along a, 0.99 eV along b and 1.29 eV along c.", "Up to 8 eV, the mean ε₂, smoothed by 0.1 eV, has a peak of 17 at 3.2 eV.", "Light of 589 nm lies above the direct gap, so the index there is the real part of a complex one, which we haven't tested and which can change fast with the wavelength. The mean index rises by 0.4140 from 656 to 486 nm, for an Abbe number of 6.7, which doesn't count, since the crystal absorbs at or near those wavelengths.", "Sunlight (AM1.5G) offers 51.6 mA/cm² above the band gap of 0.94 eV, of which a film 500 nm thick on a mirror, with no reflection at its front, absorbs 45.0. With only the radiative loss of a perfect absorber with that gap, a film's efficiency would be 26.8%.", "Spin–orbit coupling, which is left out, narrows the least direct gap by 0.15 eV, and may move the onsets by as much.", "The onsets share the error of HSE06's gap. In our tests on 27 semiconductors to which it gave under 1 eV, HSE06 missed the measured gap by 0.2 eV on average."]}, "run_times": {"this_property": ["HSE06 single point with band energies (10 atoms, 48 k-points, bands at 2 k-points): 1.7 min on 16 vCPUs (Intel Xeon).", "r²SCAN+rVV10 single point with independent-particle optics (10 atoms, 144 k-points, 132 bands, k·p interpolation between the k-points): 2.4 min on 4 vCPUs (Intel Xeon).", "r²SCAN+rVV10 single point with independent-particle optics (10 atoms, 144 k-points, 1 k-point for the optics, 36 empty bands): 83 s on 4 vCPUs (Intel Xeon).", "Together these used 42 vCPU-minutes."]}}